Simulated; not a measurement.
{"formula": "Rb4CdBr6", "space_group": "R-3c", "property": "orbital make-up of the electronic states", "method": {"name": "r²SCAN+rVV10, with Löwdin's projections of the states", "program": "our DFT code", "known_error": "In our tests on 61 crystals, our DFT code and VASP agreed within 0.05 eV on a centre and 1 point on a share nine times in ten, but another choice of orbitals often changes a share by 10 to 60% of itself, and typically moves a centre by 0.1 eV, or by 0.3 for an early metal's d and 0.7 for a metal's p."}, "notes": ["Our DFT code projects the states on free atoms' orbitals, made orthogonal by Löwdin's method, and our own script averages over energy, so counts and shares are approximate.", "A shell's centre is the mean energy of the middle 80% of its filled states, over all its element's atoms, and its marks are the means around their 10% and 90% points. Its count includes its share of the bonds, so a formally empty shell has one too.", "In our tests against measurement (in arXiv:1505.05245 and arXiv:2007.11150), r²SCAN put the d states of Zn and Cd 1.6 to 3.2 eV too high.", "Energies are from the valence-band top, and states are counted down to −17 eV. A shell may have gaps between its marks, so its centre is a mean and needn't be a level. Weight in a distant band can pull a mark far out, and the centre too.", "The shares of the highest filled and the lowest empty state are means over any states that are degenerate with them. Those within 0.3 eV can differ, since a flatter band nearby can outweigh that state.", "These states are calculated without spin–orbit coupling, which would split Br 4p and Rb 4p.", "The remaining notes are on the crystal's structure and ground state.", "The gap of a halide in r²SCAN+rVV10 is typically 25 to 35% too narrow, by our tests."], "caution": "Some of these results are doubtful; see the notes after them.", "values": {"filled_shells": {"Rb 4p": {"electrons_per_atom": 6.0, "centre_eV": -9.0, "lower_mark_eV": -9.1, "upper_mark_eV": -8.9}, "Cd 4d": {"electrons_per_atom": 10.0, "centre_eV": -6.79, "lower_mark_eV": -6.8, "upper_mark_eV": -6.8}, "Br 4p": {"electrons_per_atom": 5.7, "centre_eV": -0.84, "lower_mark_eV": -2.0, "upper_mark_eV": -0.2}}, "shares_within_0.3_eV_of_the_valence_band_top_percent": {"Br 4p": 97, "Cd 4d": 1, "the rest": 1}, "shares_within_0.3_eV_of_the_conduction_band_bottom_percent": {"Br 4p": 17, "the rest": 83}, "shares_of_the_highest_filled_state_percent": {"Br 4p": 96, "Cd 4d": 3, "the rest": 1}, "shares_of_the_lowest_empty_state_percent": {"Br 4p": 13, "the rest": 87}}, "structure": {"cell": {"a": 12.919, "c": 16.189}, "sites": [["Rb", "6a", 0, 0, 0.25], ["Rb", "18e", 0.3773, 0, 0.25], ["Cd", "6b", 0, 0, 0], ["Br", "36f", 0.0304, 0.1908, 0.4]], "relaxed_in": "r²SCAN+rVV10", "starting_structure": "a measured one from the Crystallography Open Database"}, "ground_state": {"method": "r²SCAN+rVV10", "program": "our DFT code", "energy_above_hull_meV_per_atom": 0, "magnetic_order": "none"}, "notes_on_the_results": {"notes": ["The highest energy at which Rb 4p holds most of the states is −8.85 eV, and the next band begins 2.00 eV above that.", "The rest of the states lies in shells that aren't named, such as most elements' outer s, or in no orbital, as between the atoms. At the conduction-band bottom it is so large that the named shells are a poor description. Most metals' empty p shells aren't projected on, so their neighbours' counts and shares take in part of that weight."]}, "run_times": {"this_property": ["Our DFT code, r²SCAN+rVV10 single point with density of states (22 atoms, 3×3×3 k-mesh, 6×6×6 k-mesh for the density of states): 35 s on 16 vCPUs (AMD EPYC)."]}}